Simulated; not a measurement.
{"formula": "Ti6VTe2", "space_group": "P-62m", "property": "a calculation that gave no result", "of": {"calculation": "the spins' linear response", "settings": {"transition": "Curie", "functional": "r2SCAN"}}, "method": {"name": "the spins' linear response, for the crystal as relaxed in r²SCAN", "program": "dft"}, "notes": ["The remaining notes are on the crystal's structure and ground state.", "r²SCAN can give a metal moments that are too large, or that the real one lacks, and can choose the wrong order."], "caution": "The crystal's structure or ground state is in some doubt; see the notes after the results.", "structure": {"cell": {"a": 7.273, "c": 3.535}, "sites": [["Ti", "3f", 0.3953, 0, 0], ["Ti", "3g", 0.7548, 0, 0.5], ["V", "1a", 0, 0, 0], ["Te", "2d", "1/3", "2/3", 0.5]], "relaxed_in": "r²SCAN", "starting_structure": "a calculated one from the Alexandria database"}, "ground_state": {"method": "r²SCAN", "program": "dft", "energy_above_hull_meV_per_atom": 67, "magnetic_order": "ferromagnetic", "kind_of_order_is_decided_in_this_method": false}, "notes_on_the_results": {"notes": ["The calculation in r²SCAN gave no ordering temperature. In this calculation the moments die, so there is nothing to couple.", "The remaining notes are on the crystal's structure and ground state.", "The magnetic order is undecided, since the lowest states are too close to rank with confidence."]}, "run_times": {"this_calculation": ["r²SCAN single point (9 atoms, 128 k-points, spin-polarised, light settings): 15 s on 4 vCPUs (AMD EPYC)."]}}